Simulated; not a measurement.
{"title": "Cl• breaking the Ge–Ge dimer bond of (*Ge)₂(*GeH)GeCl, on Ge(100)-(2×1), with one H on each dimer atom", "sort": "a radical's attack on a dimer bond", "process": "chemical etching, by neutral molecules or atoms in a vacuum, with no ions, light or solvent", "equation": "(*Ge)₂(*GeH)GeCl + Cl(g) → (*Ge)₂GeCl₂ + *GeH•", "notation": "A star marks an atom that is bound to the rest of the solid, a dot a dangling bond, and (g) one molecule or atom in the gas.", "surface": "Ge(100)-(2×1), with one H on each dimer atom. On the reacting Ge atom, Cl took the place of H.", "molecules": ["Cl, chlorine atom"], "series": [{"series": "A radical breaks one of a surface atom's bonds (the etchant: Cl; the surface: Ge(100)-(2×1), with one H on each dimer atom; the site: 1; the atom's end groups: Cl; the atom's bonds to the solid: 3; the atom that the radical attacks: the reacting one; the kind of bond: one to the solid)", "what_changes": "the bond", "here": "to *GeH (a dimer bond)"}, {"series": "A radical breaks one of a surface atom's bonds (the etchant: Cl; the atom's end groups: Cl; the atom's bonds to the solid: 3; the atom that the radical attacks: the reacting one; the kind of bond: one to the solid)", "what_changes": "the surface and its site, and where an atom has unlike bonds the one that breaks", "here": "Ge(100)-(2×1), with one H on each dimer atom; site 1; (*Ge)₂(*GeH)GeCl; bond to *GeH (a dimer bond)"}, {"series": "A radical breaks one of a surface atom's bonds (the etchant: Cl; the surface: Ge(100)-(2×1), with one H on each dimer atom; the site: 1; the atom's end groups at first: Cl; the atom that the radical attacks: the reacting one; the kind of bond: one to the solid; the earlier steps' gas: HCl)", "what_changes": "the number of earlier steps on that atom, and where an atom has unlike bonds the one that breaks", "here": "0, (*Ge)₂(*GeH)GeCl, bond to *GeH (a dimer bond)"}, {"series": "A radical breaks one of a surface atom's bonds (the etchant: X; the surface: Ge(100)-(2×1), with one H on each dimer atom; the site: 1; the bond: to *GeH (a dimer bond); the atom's end groups: X; the atom's bonds to the solid: 3; the atom that the radical attacks: the reacting one)", "what_changes": "the halogen X", "here": "Cl"}], "method": {"slab": "The slab was cut from the bulk crystal, with 7 atomic layers and an H-capped back. The lowest 2 layers and their H are held. For this record DFT relaxed all but the 32 held atoms of the slab's 80 (Ge₅₆H₂₃Cl), in a periodic cell of 11.31 by 11.31 Å at 90° (1.28 nm²) that is 27.5 Å high.", "dft": "Plane-wave PAW DFT, with a cutoff of 510 eV (around which the plane waves fade out), a 2×2 mesh of k-points shifted from Γ by 0.5 and 0.5 of a step, Gaussian smearing of 0.01 eV and a dipole correction. Each gas is one molecule in a box, at the same cutoff. Structures were converged on r²SCAN+rVV10's own forces, to 0.03 eV/Å unless a doubt says otherwise, by our optimiser, in which a learned potential only chooses the next point. Each energy is then a single point with a search for lower electronic states, magnetic ones included. The values in HSE06-D3(BJ), rev-vdW-DF2 and RPBE are such single points on r²SCAN+rVV10's structures, and not those methods' own minima or saddles. RPBE has no dispersion term, so can put a state that dispersion binds, as it does a large adsorbed molecule, far too high.", "search": "Paths were searched with the potential PET-MAD (PET-MAD-S 1.6, learned from r²SCAN without spin), with D3(BJ) added. From 1 choice of reacting atoms it relaxed 96 poses with the bonds half made, tried to climb from 3 of them to saddles, and drove the bonds from 10 other starts, and found 6 paths, repeats included. 3 of the lowest paths were then tried in DFT. The record gives one that runs downhill from the gas if there is one, and otherwise the lowest, preferring those without side reactions. Each saddle has a negative curvature in DFT, and was followed down on both sides. A lower path, or another reaction altogether, may exist. Any barrier between the gas and the path's start wasn't searched for in DFT. Beside those counts, a second search from 22 new starts, with another learned potential, offered DFT two further paths. The path that is given came from it. Paths that begin after some other reaction were refused. The lowest product was also sought by a second search, from new starts. Products with no other broken bond were also sought from every side of the bond. In a further try DFT led the etchant to the bond along 5 open lines, which PET-MAD had helped to choose. On a line, one of the etchant's atoms was held near points 0.2 Å apart while the rest relaxed roughly, and was then let go. Saddles were sought freely from the humps of any line that ended as asked. Of 5 starts, 1 gave the step's new bonds with no other change, and 4 took the etchant to another atom or bond. That gave no whole path that could be used.", "zero_point_terms": "They are harmonic, from the vibrations of 10 atoms at and around the reacting bonds, with all the others held.", "warnings": "The optimiser's points go through the program's interface for dynamics, which can warn of a trajectory's energy whenever the search jumps to an unrelated structure. A real change of electronic state at a given structure shows against its single point, and is then listed as a doubt."}, "known_errors": ["For five abstractions of H from silanes and germane by H or Br atoms in the gas, whose measured activation energies are 0.03 to 0.22 eV, r²SCAN+rVV10 and HSE06-D3(BJ) gave no barrier, and CCSD(T) on r²SCAN+rVV10's paths was 67% too low, so all missed our mark. The highest step of one atom's removal didn't predict the measured activation energies of eight whole etches of Si and SiO₂, and missed our mark. Three of those, all by halogens or their atoms, had a stage for which no path to a stable product was found, and the other five were off by 0.8 eV on average (about 80%).", "In a random 44 steps with a whole barrier, a harder search from another seed moved that by a mean 0.04 eV (3%), and lowered no highest saddle by over 0.05 eV, but in two it found only a barrier 0.3 or 0.5 eV (5 or 48%) higher. Of eight with a partial or stray path, it lowered one by 1.05 eV (75% of those barriers' mean). Of 11 with no barrier, it gave a saddle in one. ", "Energies are electronic ones, extrapolated to no smearing, with no zero-point, thermal or entropy terms and no spin–orbit coupling. They hold for this slab and coverage, and the slab's size wasn't varied for this case."], "doubts": ["Semilocal DFT spreads an unpaired electron too widely, which usually lowers a radical's barriers, and can remove them.", "Spin–orbit coupling is left out. It lowers a free halogen atom more than a bound one, so energies from the gas are too low, slightly for Cl and most for I.", "Some of these results are doubtful; see the notes after them."], "reacting_bonds": {"mechanism_searched": "The radical binds to the reacting Ge atom, and the bond parts. An attack on the bond's other atom is another step.", "site_and_mechanism": "directly", "bonds_to_form": ["Ge49–Cl81"], "bonds_to_break": ["Ge49–Ge52"]}, "outcome": "Two saddles were found on the path. The etchant first binds elsewhere (Ge50–Cl81), so the path starts from there.", "values": [{"quantity": "barrier, from where the etchant first binds", "definition": "The energy of saddle 1 less that of the path's start. It's the path's largest rise from a minimum to a later saddle. Each method takes its own largest such value, among the sound states that it calculated, so in rev-vdW-DF2 and RPBE it's from intermediate 1 to saddle 2.", "eV": {"r²SCAN+rVV10": 0.09, "HSE06-D3(BJ)": 0.23, "rev-vdW-DF2": 0.14, "RPBE": 0.24}, "agreement": "The slab's 3 methods with dispersion span 0.14 eV.", "zero_point_term_to_add_eV": {"r²SCAN+rVV10": -0.01}}, {"quantity": "saddle's energy from the gas", "definition": "The energy of saddle 1 less that of the reactants apart. It's negative where the saddle lies below the gas's level. Each method takes its own largest such value, among the sound states that it calculated, so in rev-vdW-DF2 and RPBE it's from the reactants apart to saddle 2.", "eV": {"r²SCAN+rVV10": -1.46, "HSE06-D3(BJ)": -1.19, "rev-vdW-DF2": -1.73, "RPBE": -1.14}, "agreement": "The slab's 3 methods with dispersion agree on the sign, and span 0.54 eV, or 37% of r²SCAN+rVV10's value. RPBE, without dispersion, has the same sign as r²SCAN+rVV10.", "zero_point_term_to_add_eV": {"r²SCAN+rVV10": 0.01}}, {"quantity": "reverse barrier, for a part of the step", "definition": "The energy of saddle 1 less that of the path's end. It's the largest such rise on the way back from the path's end. Each method takes its own largest such value, among the sound states that it calculated, so in rev-vdW-DF2 and RPBE it's from the path's end to saddle 2.", "eV": {"r²SCAN+rVV10": 0.42, "HSE06-D3(BJ)": 0.67, "rev-vdW-DF2": 0.15, "RPBE": 0.14}, "agreement": "The slab's 3 methods with dispersion span 0.52 eV, or 124% of r²SCAN+rVV10's value.", "zero_point_term_to_add_eV": {"r²SCAN+rVV10": 0.0}}, {"quantity": "largest rise", "definition": "Each method's own largest rise from one state to a later one, between the reactants and the products, among the states that it calculated. In r²SCAN+rVV10 it's from the path's start to saddle 1.", "eV": {"r²SCAN+rVV10": 0.09, "HSE06-D3(BJ)": 0.23, "rev-vdW-DF2": 0.14, "RPBE": 0.24}, "agreement": "The slab's 3 methods with dispersion span 0.14 eV.", "zero_point_term_to_add_eV": {"r²SCAN+rVV10": -0.01}}, {"quantity": "reaction energy", "definition": "The energy of the path's end less that of the reactants apart. It's negative where the step releases energy. The product is the minimum in which this path ends, and may not be the lowest.", "eV": {"r²SCAN+rVV10": -1.88, "HSE06-D3(BJ)": -1.87, "rev-vdW-DF2": -1.88, "RPBE": -1.28}, "agreement": "The slab's 3 methods with dispersion agree on the sign, and span 0.01 eV, or 1% of r²SCAN+rVV10's value. RPBE, without dispersion, has the same sign as r²SCAN+rVV10.", "zero_point_term_to_add_eV": {"r²SCAN+rVV10": 0.01}}], "notes": ["A separate search over sites and conformers found no product of this equation alone that lies more than 0.05 eV below this path's.", "In HSE06-D3(BJ) the atoms' moments differ much from r²SCAN+rVV10's in the path's start."], "states": {"about": "All of these are r²SCAN+rVV10's, unless a key names another method. An atom's number is its place in the cell, and a bonded neighbour is any atom within about 1.3 times the sum of the covalent radii, which at a saddle can be a mere contact. Energies count from the surface before the step, with any arriving gas far away. An imaginary wavenumber is from DFT's curvature along a direction that the optimiser's model gave, so its size is a lower limit. Stiff vibrations are the harmonic ones above 1300 cm⁻¹, of the atoms around the reacting bonds alone. Bader's charges are left out where their basins were doubtful, and on a slab with covalent bonds between like atoms, where their signs can mislead. Löwdin's are on another scale, and are too positive by the electrons that their orbitals miss, as their mean shows. Atoms' moments are Hirshfeld's. A slab's gap and edges are those of the whole thin slab at its k-points, surface states and underside included, so they aren't the material's own. Those points omit Γ, so they can overstate even the slab's gap, and serve only to compare states. The dipole is the whole cell's, and is positive where its positive end is on top.", "in_order": [{"state": "the surface before the step", "is": "a minimum", "lengths_Å": {"Ge49–Ge52": 2.51}, "stiff_vibrations_per_cm": [2065], "bonded_neighbours_Å": {"Ge49": "Cl80 2.19, Ge41 2.45, Ge42 2.45, Ge52 2.51", "Ge52": "H75 1.54, Ge44 2.45, Ge45 2.45, Ge49 2.51"}, "loewdin_charges_e": {"Ge49": 0.31, "Ge52": 0.09, "mean of all atoms": 0.03}, "gap_eV": {"r²SCAN+rVV10": 1.4, "HSE06-D3(BJ)": 1.79}, "band_edges_from_the_vacuum_eV": {"r²SCAN+rVV10": {"highest_filled": -5.23, "lowest_empty": -3.83}, "HSE06-D3(BJ)": {"highest_filled": -5.42, "lowest_empty": -3.63}}, "dipole_e_Å": -0.23}, {"state": "the arriving gas", "is": "an atom of Cl", "bonded_neighbours_Å": {"Cl81": "none"}, "loewdin_charges_e": {"Cl81": 0.01, "mean of all atoms": 0.01}, "moments_muB": {"molecule": 1.0, "Cl81": 1.0}}, {"state": "the path's start", "is": "a minimum", "energy_eV": -1.56, "lengths_Å": {"Ge49–Cl81": 3.33, "Ge49–Ge52": 2.52}, "stiff_vibrations_per_cm": [2088], "bonded_neighbours_Å": {"Ge49": "Cl80 2.19, Ge41 2.45, Ge42 2.49, Ge52 2.52", "Ge52": "H75 1.53, Ge44 2.45, Ge45 2.47, Ge49 2.52", "Cl81": "Ge50 2.28"}, "loewdin_charges_e": {"Ge49": 0.33, "Ge52": 0.12, "Cl81": -0.32, "mean of all atoms": 0.03}, "gap_eV": {"r²SCAN+rVV10": 0.0, "HSE06-D3(BJ)": 0.46}, "dipole_e_Å": -0.49, "other_bonds_since_the_reactants": "Ge50–Cl81 formed"}, {"state": "saddle 1", "is": "a saddle", "energy_eV": -1.46, "lengths_Å": {"Ge49–Cl81": 2.83, "Ge49–Ge52": 2.51}, "angles_deg": {"Ge52–Ge49–Cl81": 72}, "imaginary_wavenumber_per_cm": 78, "stiff_vibrations_per_cm": [2097], "bonded_neighbours_Å": {"Ge49": "Cl80 2.19, Ge42 2.50, Ge52 2.51, Ge41 2.52", "Ge52": "H75 1.53, Ge44 2.45, Ge45 2.47, Ge49 2.51", "Cl81": "Ge50 2.71"}, "loewdin_charges_e": {"Ge49": 0.38, "Ge52": 0.15, "Cl81": -0.42, "mean of all atoms": 0.03}, "gap_eV": {"r²SCAN+rVV10": 0.0, "HSE06-D3(BJ)": 0.0}, "dipole_e_Å": -0.62, "other_bonds_since_the_reactants": "Ge50–Cl81 formed"}, {"state": "intermediate 1", "is": "a minimum", "energy_eV": -1.62, "lengths_Å": {"Ge49–Cl81": 2.3, "Ge49–Ge52": 2.55}, "stiff_vibrations_per_cm": [2075], "bonded_neighbours_Å": {"Ge49": "Cl80 2.23, Cl81 2.30, Ge42 2.51, Ge52 2.55, Ge41 2.83", "Ge52": "H75 1.53, Ge44 2.43, Ge45 2.47, Ge49 2.55", "Cl81": "Ge49 2.30"}, "loewdin_charges_e": {"Ge49": 0.45, "Ge52": 0.12, "Cl81": -0.32, "mean of all atoms": 0.03}, "gap_eV": {"r²SCAN+rVV10": 0.0, "HSE06-D3(BJ)": 0.0}, "dipole_e_Å": -0.48}, {"state": "saddle 2", "is": "a saddle", "energy_eV": -1.57, "lengths_Å": {"Ge49–Cl81": 2.26, "Ge49–Ge52": 2.75}, "angles_deg": {"Ge52–Ge49–Cl81": 80}, "imaginary_wavenumber_per_cm": 46, "stiff_vibrations_per_cm": [2064], "bonded_neighbours_Å": {"Ge49": "Cl81 2.26, Cl80 2.29, Ge42 2.45, Ge41 2.64, Ge52 2.75", "Ge52": "H75 1.54, Ge44 2.43, Ge45 2.45, Ge49 2.75", "Cl81": "Ge49 2.26"}, "loewdin_charges_e": {"Ge49": 0.43, "Ge52": 0.13, "Cl81": -0.28, "mean of all atoms": 0.03}, "moments_muB": {"cell": 1.0, "Ge52": 0.2, "Ge41": 0.16}, "gap_eV": {"r²SCAN+rVV10": 0.21, "HSE06-D3(BJ)": 0.47}, "dipole_e_Å": -0.42}, {"state": "the path's end", "is": "a minimum", "energy_eV": -1.88, "lengths_Å": {"Ge49–Cl81": 2.19, "Ge49–Ge52": 4.24}, "stiff_vibrations_per_cm": [1947], "bonded_neighbours_Å": {"Ge49": "Cl80 2.18, Cl81 2.19, Ge41 2.44, Ge42 2.44", "Ge52": "H75 1.56, Ge45 2.44, Ge44 2.44", "Cl81": "Ge49 2.19"}, "loewdin_charges_e": {"Ge49": 0.54, "Ge52": 0.1, "Cl81": -0.23, "mean of all atoms": 0.03}, "moments_muB": {"cell": 1.0, "Ge52": 0.56}, "gap_eV": {"r²SCAN+rVV10": 1.06, "HSE06-D3(BJ)": 1.41}, "dipole_e_Å": -0.26}]}, "structures": {"about": "Positions in Å of the reacting groups and the atoms that hold them, with the vacuum along +z. The minima and saddles are r²SCAN+rVV10's. The slab is periodic in its plane, so two bonded atoms may be printed a cell apart.", "the path's start": "Ge41 4.28 4.12 13.92; Ge42 7.19 7.05 14.12; Ge44 6.99 1.50 14.00; Ge45 9.82 4.32 14.07; Ge49 6.11 5.09 15.23; Ge50 9.01 7.57 15.78; Ge52 7.93 3.35 15.33; H75 8.26 2.93 16.76; Cl80 5.08 5.55 17.11; Cl81 8.40 6.11 17.42", "saddle 1": "Ge41 4.33 4.16 13.97; Ge42 7.15 7.05 14.10; Ge44 7.00 1.49 14.00; Ge45 9.81 4.33 14.11; Ge49 6.20 5.11 15.37; Ge50 9.05 7.88 15.47; Ge52 7.95 3.30 15.36; H75 8.30 2.81 16.77; Cl80 4.97 5.52 17.13; Cl81 8.29 5.88 17.12", "saddle 2": "Ge41 4.34 4.09 13.99; Ge42 7.18 7.05 13.99; Ge44 6.97 1.44 13.98; Ge45 9.79 4.33 14.05; Ge49 6.17 5.33 15.42; Ge50 9.03 8.00 15.28; Ge52 7.96 3.25 15.26; H75 8.36 2.80 16.67; Cl80 4.29 6.35 16.27; Cl81 7.27 5.58 17.38", "the path's end": "Ge41 4.24 4.14 13.99; Ge42 7.17 7.07 13.99; Ge44 7.02 1.45 14.01; Ge45 9.86 4.30 14.01; Ge49 5.70 5.62 15.28; Ge50 9.04 7.97 15.29; Ge52 8.69 2.62 15.33; H75 9.78 1.53 15.61; Cl80 4.41 6.91 16.48; Cl81 6.74 4.57 16.90"}, "notes_on_the_results": {"doubts": ["Another proposed path, which might be lower, came to nothing in DFT. The etchant had already reacted where the path began.", "One of the potential's lowest adsorbed complexes reacted as DFT relaxed it, by this step or another, so there may be a way with no barrier.", "In the path's start, saddle 1 and intermediate 1 the total moment doesn't fit the number of electrons, since levels are partly filled over the k-points. That is no true spin state of one reacting site.", "The program warned of the electronic state or energy of saddle 2 (changed spin)."]}, "run_times": ["r²SCAN+rVV10 relaxation, with the learned potential PET-MAD choosing the steps, 8 runs (80 to 81 atoms): 54 to 3,085 s each on 16 vCPUs (AMD EPYC, Intel Xeon).", "r²SCAN+rVV10 single point, with a search for lower electronic states, 13 runs (80 to 81 atoms): 234 to 847 s each on 16 vCPUs (AMD EPYC, AMD EPYC 9755, Intel Xeon, Intel Xeon 6975P-C).", "search for the step's paths with the learned potential PET-MAD and D3(BJ) (81 atoms): 1,162 s on 16 vCPUs (AMD EPYC).", "starts for a second search with the learned potential PET-MAD and D3(BJ) (81 atoms): 147 s on 8 vCPUs (AMD EPYC).", "searches for saddles and their ends with a learned potential, and not DFT (81 atoms): 63 s on one shared H100.", "single points on a second search's paths with the learned potential PET-MAD and D3(BJ) (81 atoms): 80 s on 4 vCPUs (AMD EPYC).", "r²SCAN+rVV10 relaxation of a molecule in the DFT code, with the learned potential PET-MAD choosing the steps (1 atoms): 75 s on 8 vCPUs (AMD EPYC).", "r²SCAN+rVV10 single point of a molecule in the DFT code, with a search for lower electronic states (1 atoms): 127 s on 8 vCPUs (AMD EPYC).", "r²SCAN+rVV10 search for saddles and their ends in the DFT code, with the learned potential PET-MAD choosing the steps (81 atoms): 10,504 s on 16 vCPUs (Intel Xeon).", "search for the lowest product with the learned potential PET-MAD and D3(BJ) (81 atoms): 134 s on 16 vCPUs (AMD EPYC).", "first guesses at the step's saddles with the learned potential PET-MAD and D3(BJ) (81 atoms): 250 s on 16 vCPUs (AMD EPYC).", "relaxations with a learned potential, and not DFT (81 atoms): 10 s on one shared H100.", "checks of the proposed structures with the learned potential PET-MAD and D3(BJ) (81 atoms): 30 s on 8 vCPUs (AMD EPYC).", "rev-vdW-DF2 single point of a molecule in the DFT code, with a search for lower electronic states (1 atoms): 102 s on 8 vCPUs (AMD EPYC).", "RPBE single point of a molecule in the DFT code, with a search for lower electronic states (1 atoms): 35 s on 8 vCPUs (AMD EPYC).", "HSE06-D3(BJ) single point of a molecule in the DFT code, with a search for lower electronic states (1 atoms): 33 s on 8 vCPUs (AMD EPYC).", "rev-vdW-DF2 single point, with a search for lower electronic states (80 atoms): 138 s on 16 vCPUs (Intel Xeon).", "RPBE single point, with a search for lower electronic states (80 atoms): 69 s on 16 vCPUs (AMD EPYC).", "HSE06-D3(BJ) single point, with a search for lower electronic states (80 atoms): 21 s on one H100.", "rev-vdW-DF2 single points on 5 structures in the DFT code, with a search for lower electronic states (81 atoms): 1,128 s on 16 vCPUs (AMD EPYC 9755).", "RPBE single points on 5 structures in the DFT code, with a search for lower electronic states (81 atoms): 548 s on 16 vCPUs (AMD EPYC).", "HSE06-D3(BJ) single points on 5 structures in the DFT code, with a search for lower electronic states (81 atoms): 134 s on one H100.", "r²SCAN+rVV10 force constants by finite differences in the DFT code, 6 runs (80 to 81 atoms): 1,232 to 3,866 s each on 16 vCPUs (AMD EPYC 9755).", "r²SCAN+rVV10 force constants by finite differences in the DFT code (1 atoms): 80 s on 8 vCPUs (AMD EPYC).", "search for open lines to the bond with the learned potential PET-MAD and D3(BJ) (81 atoms): 433 s on 16 vCPUs (Intel Xeon).", "r²SCAN+rVV10 search for a direct attack in the DFT code, with the learned potential PET-MAD choosing the steps, 5 runs (81 atoms): 1,335 to 10,892 s each on 16 vCPUs (AMD EPYC, Intel Xeon).", "search for an intact product with the learned potential PET-MAD and D3(BJ) (81 atoms): 211 s on 16 vCPUs (Intel Xeon)."]}